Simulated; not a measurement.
{"material": "amorphous In₄₁Sn₃₂Zn₂₇ oxide", "family": "amorphous oxide semiconductors", "design": {"base": "In", "second": "Zn", "second_percent": 27, "third": "Sn", "third_percent": 32, "fourth": null, "fourth_percent": 0}, "nominal_atomic_percent": {"In": 16.24, "O": 60.4, "Sn": 12.67, "Zn": 10.69}, "method": "One cell of this glass, which learned potentials quenched from the melt and DFT then relaxed. One cell's values scatter about the glass's. Springs kept the hot anions from pairing. So fast a quench leaves more disorder than a real glass has, and the composition may really crystallise or unmix. VASP then calculated the cells in r²SCAN+rVV10 at one k-point, without spin. A cell counts as relaxed if no force is over 0.15 eV/Å. A learned potential proposes how the ions follow a strain or a field, and directions in which it slides are pinned. That can leave one cell's modulus a fifth too high. The moduli are Voigt's averages, an upper bound. Neighbours are counted within 1.32 times the cation's usual distance to its three nearest anions, and their means are over the cations. The mean bond length averages each kind of bond's median. The formation energy is from the elements' crystals and molecules, whose runs had their own cutoff and k-meshes, with no correction. The electrons' responses are plain r²SCAN's. The spectrum is of independent electrons on a finer mesh, with the empty bands raised by HSE06's shift. Tauc's line is fitted where α is 30,000 to 200,000 per cm, and no gap is given where it ends well below the cells' lowest transitions. The index is at 633 nm, from ε∞ in a finite field, with that spectrum's dispersion.", "check_against_measurements": {"summary": "Against measurements on dense films and bulk glasses of oxides and oxynitrides, this method's mean error, and its root-mean-square error in a change, were: density 1% low and 5% (45 cases); Young's modulus 18% low and 21% (29 cases); index 1% high and 3% (34 cases); dielectric constant κ 3% low and 37% (76 cases); Tauc gap 13% low and 23% (31 cases, and 1 with no value). Over amorphous materials of all sorts, they were 1% high and 2% for 50 bond lengths, and 1% high and 13% for 53 coordination numbers. No formation energy or thermal conductivity was compared.", "properties": {"density": {"bar": "met", "least_change_taken_as_resolved": "12%"}, "Young's modulus": {"bar": "missed, with an error in a change of 21% (23% among films), against a bar of 11% and 64% for predicting no change", "least_change_taken_as_resolved": "26%"}, "refractive index": {"bar": "missed, with an error in a change of 4.1% among films, against a bar of 3.5% and 19% for predicting no change", "least_change_taken_as_resolved": "7%"}, "dielectric constant κ": {"bar": "missed, with an error in a change of 37% (45% among films), against a bar of 15% and 90% for predicting no change", "least_change_taken_as_resolved": "57%"}, "mean bond length": {"bar": "missed, with an error in a change of 2.7% among films, against a bar of 2% and 22% for predicting no change", "least_change_taken_as_resolved": "4%"}, "mean coordination number": {"bar": "missed, with an error in a change of 13% (15% among films), against a bar of 10% and 69% for predicting no change", "least_change_taken_as_resolved": "17%"}}}, "atoms_in_the_cell": {"In": 16, "O": 61, "Sn": 13, "Zn": 11}, "density_g_per_cm3": 6.498, "youngs_modulus_gpa": 117.529, "mean_coordination": 5.425, "mean_bond_length_angstrom": 2.099, "formation_energy_ev_per_atom": -1.735, "bulk_modulus_gpa": 108.918, "shear_modulus_gpa": 44.513, "failures": [], "structure_from_the_learned_potential": {"cubic_cell_side_angstrom": 10.914, "positions_angstrom": {"In": [[9.044, 4.4, 3.675], [3.361, 7.312, 4.975], [1.136, 4.452, 5.489], [2.215, 9.357, 8.754], [0.272, 6.431, 10.89], [4.695, 0.189, 10.261], [0.456, 9.927, 5.487], [8.87, 7.16, 5.347], [6.915, 2.661, 1.633], [10.158, 1.233, 7.767], [9.962, 3.06, 0.726], [5.402, 7.341, 10.142], [1.118, 10.439, 2.171], [0.348, 7.4, 3.345], [3.383, 10.555, 4.363], [9.801, 9.51, 10.435]], "O": [[4.59, 5.2, 9.428], [9.319, 6.448, 3.291], [8.042, 2.87, 10.799], [1.82, 6.167, 4.355], [0.047, 0.651, 3.604], [10.802, 2.462, 9.714], [9.753, 5.112, 0.98], [1.782, 5.444, 7.484], [7.172, 8.154, 2.091], [9.727, 7.851, 0.728], [7.661, 10.825, 3.615], [8.484, 2.327, 8.027], [2.435, 2.702, 9.041], [3.512, 2.041, 0.185], [0.922, 2.334, 1.27], [6.109, 1.157, 9.097], [8.793, 2.478, 2.625], [9.071, 10.584, 8.815], [10.133, 8.627, 4.533], [1.382, 8.475, 6.827], [3.313, 4.303, 1.902], [9.699, 0.202, 5.991], [4.07, 2.58, 6.906], [9.167, 7.771, 7.477], [0.288, 4.04, 3.537], [8.332, 10.753, 0.45], [1.751, 4.861, 10.423], [4.691, 6.553, 1.013], [6.577, 8.126, 8.484], [7.287, 4.893, 8.187], [6.986, 8.01, 5.332], [5.345, 2.736, 3.038], [0.527, 8.11, 9.416], [1.824, 9.145, 3.694], [5.479, 9.297, 0.224], [4.942, 4.754, 4.521], [7.365, 6.339, 10.523], [2.717, 0.753, 2.741], [6.428, 2.589, 6.06], [1.1, 0.359, 8.456], [4.549, 6.584, 6.525], [5.232, 9.834, 3.044], [0.725, 2.857, 7.016], [1.992, 0.361, 5.763], [2.574, 3.032, 4.655], [5.863, 0.883, 1.117], [4.861, 6.942, 3.572], [2.719, 10.501, 10.522], [3.86, 0.105, 8.012], [4.372, 9.1, 5.56], [10.491, 5.877, 6.027], [5.571, 3.944, 0.582], [7.791, 5.245, 5.383], [3.744, 7.936, 8.824], [1.356, 6.788, 1.696], [10.429, 5.557, 8.978], [0.276, 10.768, 0.385], [6.754, 10.451, 6.652], [7.2, 5.009, 2.41], [9.153, 2.921, 5.243], [4.964, 0.771, 5.123]], "Sn": [[8.277, 6.569, 1.435], [5.554, 1.085, 7.189], [3.628, 4.082, 10.783], [6.877, 10.095, 1.594], [0.193, 6.992, 7.623], [6.281, 9.799, 4.794], [1.568, 1.326, 10.486], [0.877, 4.036, 8.769], [7.922, 3.71, 6.737], [5.103, 5.136, 2.48], [9.143, 1.144, 4.254], [4.614, 2.876, 4.932], [2.425, 1.524, 7.322]], "Zn": [[7.933, 1.174, 9.766], [5.045, 8.358, 7.319], [7.955, 6.637, 8.59], [3.574, 5.954, 8.041], [1.345, 2.289, 3.261], [1.71, 5.059, 2.533], [5.016, 8.117, 2.069], [7.954, 9.394, 7.763], [6.024, 6.212, 5.252], [6.83, 4.404, 10.015], [4.181, 1.672, 1.955]]}}, "structure_relaxed_by_dft": {"cubic_cell_side_angstrom": 10.906, "positions_angstrom": {"In": [[9.036, 4.395, 3.671], [3.346, 7.306, 4.982], [1.134, 4.442, 5.481], [2.215, 9.35, 8.755], [0.277, 6.424, 10.879], [4.687, 0.198, 10.261], [0.456, 9.914, 5.476], [8.865, 7.154, 5.34], [6.906, 2.653, 1.632], [10.149, 1.229, 7.757], [9.956, 3.056, 0.729], [5.398, 7.338, 10.138], [1.126, 10.428, 2.145], [0.352, 7.399, 3.331], [3.384, 10.541, 4.351], [9.787, 9.496, 10.422]], "O": [[4.594, 5.194, 9.413], [9.323, 6.44, 3.288], [8.042, 2.863, 10.794], [1.806, 6.161, 4.354], [0.046, 0.634, 3.587], [10.789, 2.462, 9.706], [9.748, 5.108, 0.975], [1.778, 5.435, 7.473], [7.16, 8.143, 2.083], [9.729, 7.844, 0.731], [7.658, 10.808, 3.613], [8.481, 2.33, 8.021], [2.428, 2.69, 9.023], [3.52, 2.05, 0.173], [0.928, 2.337, 1.269], [6.106, 1.162, 9.094], [8.787, 2.469, 2.623], [9.072, 10.577, 8.805], [10.121, 8.621, 4.524], [1.389, 8.46, 6.815], [3.317, 4.295, 1.906], [9.69, 0.199, 5.98], [4.069, 2.579, 6.909], [9.167, 7.77, 7.471], [0.283, 4.028, 3.529], [8.314, 10.728, 0.447], [1.758, 4.855, 10.409], [4.669, 6.54, 1.006], [6.573, 8.131, 8.484], [7.293, 4.897, 8.178], [6.988, 8.008, 5.321], [5.347, 2.73, 3.044], [0.533, 8.102, 9.408], [1.821, 9.132, 3.677], [5.463, 9.289, 0.226], [4.926, 4.753, 4.527], [7.363, 6.341, 10.519], [2.712, 0.742, 2.731], [6.43, 2.588, 6.056], [1.098, 0.346, 8.44], [4.542, 6.586, 6.523], [5.221, 9.832, 3.043], [0.714, 2.854, 7.001], [1.989, 0.358, 5.749], [2.574, 3.02, 4.66], [5.851, 0.881, 1.123], [4.84, 6.949, 3.577], [2.708, 10.495, 10.532], [3.86, 0.097, 8.008], [4.368, 9.099, 5.564], [10.47, 5.855, 6.029], [5.579, 3.948, 0.586], [7.784, 5.246, 5.375], [3.739, 7.931, 8.825], [1.363, 6.778, 1.688], [10.423, 5.552, 8.97], [0.258, 10.77, 0.375], [6.755, 10.453, 6.644], [7.195, 5.012, 2.417], [9.151, 2.916, 5.238], [4.957, 0.774, 5.12]], "Sn": [[8.273, 6.567, 1.441], [5.554, 1.087, 7.188], [3.643, 4.093, 10.781], [6.862, 10.083, 1.602], [0.194, 6.985, 7.614], [6.273, 9.789, 4.794], [1.566, 1.332, 10.475], [0.877, 4.028, 8.757], [7.921, 3.711, 6.728], [5.099, 5.146, 2.491], [9.14, 1.141, 4.245], [4.616, 2.873, 4.934], [2.422, 1.519, 7.306]], "Zn": [[7.93, 1.166, 9.764], [5.039, 8.364, 7.317], [7.956, 6.641, 8.59], [3.566, 5.958, 8.038], [1.347, 2.279, 3.261], [1.701, 5.041, 2.529], [4.97, 8.119, 2.063], [7.948, 9.394, 7.754], [6.021, 6.202, 5.27], [6.849, 4.391, 10.006], [4.162, 1.689, 1.959]]}}, "run_times": ["melt and quench on the learned potential PET-MAD-S 1.6 (with VASP's single points, to correct its pressure), 6 runs (96 to 101 atoms): 2,698 to 7,292 s each on 16 vCPUs (AMD EPYC, Intel Xeon).", "r²SCAN+rVV10 relaxation in VASP, 6 runs (96 to 101 atoms): 718 to 2,511 s each on 16 vCPUs (AMD EPYC, Intel Xeon).", "r²SCAN response to a field in VASP, 4 runs (96 to 101 atoms): 1,849 to 3,486 s each on 16 vCPUs (AMD EPYC, Intel Xeon).", "r²SCAN+rVV10 force constants in VASP, 4 runs (96 to 101 atoms): 1,790 to 2,474 s each on 16 vCPUs (AMD EPYC).", "r²SCAN+rVV10 elastic constants in VASP, 6 runs (96 to 101 atoms): 2,598 to 7,004 s each on 16 vCPUs (AMD EPYC, Intel Xeon).", "HSE06 levels in VASP, 4 runs (96 to 101 atoms): 211 to 450 s each on 16 vCPUs (AMD EPYC, Intel Xeon).", "r²SCAN optical spectrum in VASP, 4 runs (96 to 101 atoms): 1,309 to 1,988 s each on 16 vCPUs (AMD EPYC, Intel Xeon)."]}